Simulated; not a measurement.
{"formula": "Ti2Ni3Si", "space_group": "P6_3/mmc", "property": "orbital make-up of the electronic states", "method": {"name": "r²SCAN, with Löwdin's projections of the states", "program": "our DFT code", "known_error": "In our tests on 61 crystals, our DFT code and VASP agreed within 0.05 eV on a centre and 1 point on a share nine times in ten, but another choice of orbitals often changes a share by 10 to 60% of itself, and typically moves a centre by 0.1 eV, or by 0.3 for an early metal's d and 0.7 for a metal's p."}, "notes": ["Our DFT code projects the states on free atoms' orbitals, made orthogonal by Löwdin's method, and our own script averages over energy, so counts and shares are approximate.", "A shell's centre is the mean energy of the middle 80% of its filled states, over all its element's atoms, and its marks are the means around their 10% and 90% points. Its count includes its share of the bonds, so a formally empty shell has one too.", "Energies are from the Fermi level, and states are counted down to −12 eV, or −17 for Ti 3d and Si 3p. A shell may have gaps between its marks, so its centre is a mean and needn't be a level. Weight in a distant band can pull a mark far out, and the centre too.", "Densities of states are of both spins, and are converged to about 5%, except beside narrow peaks and in dips. Those at the Fermi level are averaged over about 0.1 eV, so beside a steep edge they take in its tail.", "The rest of the states lies in shells that aren't named, such as most elements' outer s, or in no orbital, as between the atoms. Most metals' empty p shells aren't projected on, so their neighbours' counts and shares take in part of that weight.", "The remaining notes are on the crystal's structure and ground state.", "r²SCAN can give a metal moments that are too large, or that the real one lacks, and can choose the wrong order."], "values": {"filled_shells": {"Ti 3d": {"electrons_per_atom": 2.9, "centre_eV": -1.99, "lower_mark_eV": -4.8, "upper_mark_eV": -0.2}, "Ni 3d": {"electrons_per_atom": 8.8, "centre_eV": -2.6, "lower_mark_eV": -4.2, "upper_mark_eV": -1.2}, "Si 3p": {"electrons_per_atom": 3.3, "centre_eV": -4.29, "lower_mark_eV": -6.6, "upper_mark_eV": -1.0}}, "states_at_the_fermi_level_per_eV_per_atom": 0.86, "mean_states_per_eV_per_atom_in_ranges_from_the_fermi_level": {"−1.5 to 0 eV": 0.89, "−0.3 to 0 eV": 0.73, "0 to 0.3 eV": 1.14, "0 to 1.5 eV": 0.83}, "shares_at_the_fermi_level_percent": {"Ti 3d": 53, "Ni 3d": 33, "Si 3p": 5, "the rest": 9}, "states_at_the_fermi_level_per_eV_per_atom_of_its_element": {"Ti 3d": 1.36, "Ni 3d": 0.57, "Si 3p": 0.24}}, "structure": {"cell": {"a": 4.794, "c": 7.462}, "sites": [["Ti", "4f", "1/3", "2/3", 0.0622], ["Ni", "6h", 0.8305, 0.661, 0.25], ["Si", "2a", 0, 0, 0]], "relaxed_in": "r²SCAN", "starting_structure": "a calculated one from the Materials Project"}, "ground_state": {"method": "r²SCAN", "program": "our DFT code", "energy_above_hull_meV_per_atom": 19, "magnetic_order": "ferromagnetic"}, "notes_on_the_results": {"notes": ["Within 1.5 eV of the Fermi level the density of states, per eV and atom and averaged over about 0.1 eV, is highest (2.13) at the lower end of that range. Within 1.5 eV of the Fermi level it is lowest (0.40) at +1.30 eV."]}, "run_times": {"this_property": ["Our DFT code, r²SCAN single point with density of states (12 atoms, 405 k-points, 2,304-point k-mesh for the density of states, spin-polarised): 40 s on 16 vCPUs (AMD EPYC)."]}}